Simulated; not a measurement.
{"formula": "Mg2NbPd3Sb3", "space_group": "Cc", "property": "band gap", "method": {"name": "HSE06, without phonons or spin–orbit coupling, but for the values that name the coupling", "program": "dft", "known_error": "In our tests on nine compounds of Pd, Pt or Ir without moments, none an oxide, fluoride or chloride, HSE06 missed the measured gap by 0.3 eV on average, either way."}, "notes": ["The change that spin–orbit coupling makes to the gap is from HSE06 made self-consistent with it.", "Coordinates of k are in the reciprocal axes of the conventional cell."], "values": {"band_gap_eV": 0.7, "gap_type": "indirect", "valence_top_at": "Γ", "conduction_bottom_at": "zone-boundary point k = (0, 1, 0)", "least_direct_gap_eV": 0.73, "least_direct_gap_at": "zone-boundary point k = (0, 1, 0)", "band_gap_with_spin_orbit_eV": 0.68, "least_direct_gap_with_spin_orbit_eV": 0.73}, "structure": {"cell": {"a": 7.694, "b": 13.292, "c": 7.675, "beta": 109.5}, "sites": [["Mg", "4a", 0, 0.0835, 0], ["Mg", "4a", 0.0039, 0.2502, 0.5001], ["Nb", "4a", 0.0044, 0.4162, 0.0012], ["Pd", "4a", 0.3677, 0.4163, 0.1228], ["Pd", "4a", 0.3814, 0.2444, 0.6231], ["Pd", "4a", 0.3853, 0.0772, 0.1325], ["Sb", "4a", 0.2467, 0.0834, 0.7534], ["Sb", "4a", 0.2541, 0.2472, 0.2493], ["Sb", "4a", 0.2554, 0.4137, 0.7478]], "relaxed_in": "r²SCAN", "starting_structure": "a calculated one from the Open Quantum Materials Database"}, "ground_state": {"method": "r²SCAN", "program": "dft", "energy_above_hull_meV_per_atom": 0, "band_gap_eV": 0.54, "band_gap_with_spin_orbit_eV": 0.52, "magnetic_order": "none"}, "run_times": {"this_property": ["HSE06 single point with band energies, 2 runs (18 atoms): 35 s (18 k-points, bands at 1 k-point) and 2.9 min (36 k-points, bands at 6 k-points) on 16 vCPUs (Intel Xeon).", "HSE06+SOC single point with band energies (18 atoms, 18 k-points, bands at 1 k-point): 3.2 min on 32 vCPUs (Intel Xeon).", "Together these used 2.6 vCPU-hours."]}}